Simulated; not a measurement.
{"formula": "Sr3Sn2Bi4", "space_group": "C2/c", "property": "relaxed structure and formation energy", "method": {"name": "r²SCAN+rVV10", "program": "dft"}, "notes": ["A learned potential took the relaxation's first steps, and DFT finished it. No distortion of lower symmetry was looked for, except any that an order of spins or orbitals brings, so the crystal may be unstable against one.", "The values with spin–orbit coupling rest on a further run, with no atom moved. All the others leave it out.", "The hull is built from a list of measured and predicted phases of these elements, in the same method. Most of those were relaxed by a learned potential and then loosely by DFT, which in a few left the potential's cell as it was.", "Without spin–orbit coupling, which lowers free atoms of Tl, Pb, Bi and Po, the cohesive energy is too high.", "The states at the Fermi level are averaged over about 0.1 eV.", "A label such as Sr1 counts that element's sites, in the structure's order.", "The formation energy is relative to fcc Sr (ferromagnetic in r²SCAN+rVV10, unlike the real metal; the moments lower that metal by about 8 meV per Sr atom), grey Sn and rhombohedral Bi.", "Our list of phases has no other structure of this formula, so none was compared."], "values": {"formation_energy_eV_per_atom": -0.621, "energy_above_hull_meV_per_atom": 82, "cohesive_energy_eV_per_atom": 3.17, "band_gap_eV": 0.0, "states_at_fermi_level_per_eV_per_atom": 0.11, "unenhanced_sommerfeld_coefficient_mJ_per_K2_per_mol_of_atoms": 0.25, "density_g_per_cm3": 6.85, "volume_Å3_per_atom": 35.98, "magnetic_order": "none", "formation_energy_with_spin_orbit_eV_per_atom": -0.613, "band_gap_with_spin_orbit_eV": 0.0, "states_at_fermi_level_with_spin_orbit_per_eV_per_atom": 0.09, "dimensions_of_bonding": 3, "is_polar": false, "nearest_neighbours_Å": {"Sn–Sn": 2.95, "Sn–Bi": 2.96, "Sr–Bi": 3.3}, "neighbours": {"Sr1": "6 Bi (2 at 3.30, 2 at 3.35 and 2 at 3.58 Å) and 2 Sn at 3.79 Å [2 more Sn at 4.04 Å]", "Sr2": "7 Bi at 3.35 to 4.03 Å and 3 Sn (1 at 3.60, 1 at 3.98 and 1 at 4.22 Å) [2 more Sn at 4.95 Å]", "Sn": "1 Sn at 2.95 Å, 2 Bi at 2.96 and 3.02 Å and 5 Sr at 3.60 to 4.22 Å [1 more Bi at 4.08 Å]", "Bi1": "1 Sn at 3.02 Å, 2 Bi at 3.14 and 3.15 Å and 5 Sr at 3.38 to 4.03 Å", "Bi2": "1 Sn at 2.96 Å, 1 Bi at 3.14 Å and 5 Sr at 3.30 to 3.61 Å"}, "lowest_mixture_of_other_formulas": [{"formula": "Sr2Bi3", "space_group": "Pnna", "share_of_atoms": 0.714, "formation_energy_eV_per_atom": -0.855, "structure_is_from": "the Materials Project"}, {"formula": "Sn", "share_of_atoms": 0.159}, {"formula": "Sr3Sn4Bi", "space_group": "I4/mcm", "share_of_atoms": 0.127, "formation_energy_eV_per_atom": -0.726, "structure_is_from": "the Materials Project"}], "energy_above_that_mixture_meV_per_atom": 82}, "structure": {"cell": {"a": 13.565, "b": 10.824, "c": 9.29, "beta": 108.29}, "sites": [["Sr", "4e", 0, 0.0676, 0.25], ["Sr", "8f", 0.1638, 0.3488, 0.6224], ["Sn", "8f", 0.1405, 0.2125, 0.9639], ["Bi", "8f", 0.107, 0.3645, 0.2174], ["Bi", "8f", 0.1725, 0.0409, 0.5902]], "relaxed_in": "r²SCAN+rVV10", "before_relaxation": {"source": "a calculated one from the Alexandria database", "space_group": "C2/c", "cell": {"a": 13.726, "b": 11.012, "c": 9.354, "beta": 108.86}, "sites": [["Sr", "4e", 0, 0.0736, 0.25], ["Sr", "8f", 0.1675, 0.3517, 0.6197], ["Sn", "8f", 0.1397, 0.208, 0.9575], ["Bi", "8f", 0.1049, 0.3635, 0.2112], ["Bi", "8f", 0.1713, 0.0425, 0.596]]}}, "notes_on_the_results": {"notes": ["No moments survive from a start with parallel spins.", "It has no gap, as the valence and conduction bands overlap, by at least 0.23 eV.", "With spin–orbit coupling any gap is at most 0.04 eV."], "on_the_method": {"known_error": "On compounds with a large volume per atom in our tests, it missed measured formation enthalpies by 0.06 eV per atom and volumes by 1.7% on average. Its competing phases and elements may have used any of our builds. Put on one zero, their energies agreed within 0.13 meV per atom in nine of ten, but about one magnetic run in fifty ended in another state."}}, "run_times": {"relaxation_and_ground_state": ["The learned potential PET-MAD, first guess at the structure, which DFT may not use (18 atoms): 9 s on 4 vCPUs (AMD EPYC).", "r²SCAN+rVV10 single point, 3 runs (18 atoms): from 12 s (48 k-points, spin-polarised, light settings) to 16 s (18 k-points, spin-polarised) on 16 vCPUs, summing to 40 s.", "r²SCAN+rVV10 relaxation, 2 runs (18 atoms): 22 s (72 k-points, 9 steps) and 33 s (144 k-points, 2 steps) on 16 vCPUs.", "r²SCAN+rVV10 single point with band energies, 2 runs (18 atoms, 84 k-points): 21 s (bands at 20 k-points) and 61 s (bands at 117 k-points) on 16 vCPUs (Intel Xeon).", "r²SCAN+rVV10 single point with density of states (18 atoms, 45 k-points, 360-point k-mesh for the density of states): 45 s on 16 vCPUs (Intel Xeon).", "r²SCAN+rVV10+SOC single point with density of states (18 atoms, 45 k-points, 360-point k-mesh for the density of states): 21 min on 16 vCPUs (Intel Xeon).", "r²SCAN+rVV10+SOC single point with band energies (18 atoms, 45 k-points, bands at 12 k-points): 71 s on 16 vCPUs (Intel Xeon).", "Together these used 6.9 vCPU-hours."]}}